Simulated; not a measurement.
{"formula": "Ta2VMo", "space_group": "P4/mmm", "property": "magnetic ground state among collinear orders", "method": {"name": "r²SCAN", "program": "dft", "known_error": "On metals of V to Ni other than oxides and halides in our tests, it told rightly whether a magnet has a net moment or is an antiferromagnet in 82 of 96, made strong magnets' net moments 14% too large on average, and gave moments to 13 of 22 that have no magnetic order. Its competing phases and elements may have used any of our builds. Put on one zero, their energies agreed within 0.13 meV per atom in nine of ten, but about one magnetic run in fifty ended in another state."}, "notes": ["The moments are spins alone, and a site's is that within a sphere whose radius is about 0.4 of its atom's shortest bond.", "The values with spin–orbit coupling rest on a further run, with no atom moved and the spins started along c. All the others leave it out.", "Plain r²SCAN's moments in the antiferromagnetic metals that we tested were about right where the measured ones are large, but 1 to 2 μB too high where those are about 2 μB or less. Plain r²SCAN also gives moments, small or large, to many metals that have no magnetic order."], "caution": "Some of these results are doubtful; see the notes after them.", "values": {"magnetic_order": "antiferromagnetic", "kind_of_order_is_decided_in_this_method": true, "net_moment_μB_per_formula_unit": 0.0, "site_moments_μB": {"V": [1.49, -1.49]}, "with_spin_orbit": {"sizes_of_spin_moments_μB": {"V": 1.48}}, "without_it_on_the_same_k_points": {"sizes_of_spin_moments_μB": {"V": 1.48}}, "list_of_orders": [{"order": "the ground state's order (spins opposed in all of the V–V pairs at 3.19 Å and 1/3 at 6.37 Å)", "energy_meV_per_magnetic_atom": -61}, {"order": "spins opposed in all of the V–V pairs at 3.19 Å and none at 6.37 Å (1.2 μB on V)", "energy_meV_per_magnetic_atom": -27}, {"order": "spins opposed in half of the V–V pairs at 3.19 Å and 1/3 at 6.37 Å (1.0 μB on V)", "energy_meV_per_magnetic_atom": -21}, {"order": "parallel spins (0.9 μB on V)", "energy_meV_per_magnetic_atom": -20}, {"order": "no moments", "energy_meV_per_magnetic_atom": 0}]}, "structure": {"cell": {"a": 3.216, "c": 6.36}, "sites": [["Ta", "2g", 0, 0, 0.2521], ["V", "1c", 0.5, 0.5, 0], ["Mo", "1d", 0.5, 0.5, 0.5]], "relaxed_in": "r²SCAN", "starting_structure": "a calculated one from the Alexandria database"}, "ground_state": {"method": "r²SCAN", "program": "dft", "energy_above_hull_meV_per_atom": 63}, "notes_on_the_results": {"notes": ["By their coarse meshes of k-points, the list's energies can be several meV off.", "Spins are opposed in all of the V–V pairs at 3.22 Å and in none at 4.55 Å. The spins form alternating (111) layers, 2.1 Å apart.", "This is the lowest state found from 11 collinear starts. The list's distances and energies, per V, are from rougher runs with fewer k-points, on the structure relaxed from parallel spins. With the two compared states relaxed and with the full k-points, this state lies 58 meV per V below parallel spins. The list leaves out further states, from −6.4 up."]}}